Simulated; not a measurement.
{"formula": "Sc2GeBr2", "space_group": "R-3m", "property": "lattice thermal conductivity", "of": {"temperature_K": 300}, "method": {"name": "the phonons' Boltzmann equation with three-phonon, four-phonon and isotope scattering but none by electrons, and wave-like tunnelling between branches, on forces from r²SCAN+rVV10", "program": "The DFT code, phono3py 4.13 and FourPhonon 1.3, with our own scripts for the force constants", "known_error": "In our test of r²SCAN+rVV10 near 300 K on 14 crystals of layers or chains, and none of molecules, it was typically a factor of 1.4 from the measured value, and mostly too high. None of those was a metal or a magnet, or held hydrogen."}, "notes": ["The crystal is taken as perfectly ordered, and any mixing of its elements on one kind of site, as in a solid solution, would usually lower the conductivity, and greatly if their masses differ widely.", "The conductivity is a mean over directions, for the perfect lattice as it is at 0 K, whether or not that survives to this temperature.", "The force constants were fitted to the forces in 114 randomly displaced supercells, without the long-range forces of Born charges, which need a gap.", "Across weak bonds the value is the least sure: in three layered crystals, other random supercells moved it by 11 to 24%, and the ratio of the best direction to the worst by up to 37%.", "The strongest bonds set the cubic forces' share, which says little of a loosely held atom.", "The carriers' medians are weighted by the heat that each mode carries, and that of the free path needn't be the product of the other two. These medians follow whichever modes still carry the heat, so more scattering can raise them.", "The carriers' speed along a direction is only its part that way, and the figures that name no direction are of the mean.", "Branches are counted from the lowest at each wavevector.", "The phonons' mesh has 2,601 wavevectors, and a listed mode's share of the heat is that of all its equivalent wavevectors together. The modes nearest Γ also stand for the longer waves that the mesh misses, so their shares, and those of the lowest frequencies, depend on the mesh.", "Tunnelling between branches is in the conductivity, and is left out of the shares of the heat and of the medians.", "The grains' walls are taken to scatter every phonon. The values by axis within one grain include tunnelling.", "The heat capacity and the diffusivity too are the vibrations' alone.", "The supercells' electrons are smeared by 0.2 eV, which weakens any anomaly that comes from the Fermi surface.", "Wavevectors q are in the reciprocal axes of the conventional cell."], "caution": "The crystal's structure or ground state is in some doubt; see the notes after the results.", "values": {"conductivity_W_per_m_K": 6.3, "conductivity_by_axis_W_per_m_K": {"a": 9.0, "b": 9.0, "c": 0.97}, "isotopically_pure_conductivity_W_per_m_K": 6.4, "conductivity_in_100_nm_grains_W_per_m_K": 4.4, "conductivity_by_axis_within_one_100_nm_grain_W_per_m_K": {"a": 6.3, "b": 6.3, "c": 0.58}, "frequency_below_which_heat_is_carried_in_100_nm_grains_cm-1": {"50%": 71, "90%": 157}, "percent_of_heat_by_the_lowest_three_branches_in_100_nm_grains": 74, "lattice_thermal_diffusivity_mm2_per_s": 4.0, "isochoric_heat_capacity_MJ_per_m3_K": 1.59, "heat_carriers": {"median_free_path_nm": 36, "median_speed_km_per_s": 2.3, "median_lifetime_ps": 14, "percent_of_heat_capacity_that_carries_half_the_heat": 3.2}, "heat_carriers_along_the_best_direction": {"median_speed_km_per_s": 1.9, "median_lifetime_ps": 14, "percent_of_heat_capacity_that_carries_half_the_heat": 2.1}, "heat_carriers_along_the_worst_direction": {"median_speed_km_per_s": 1.2, "median_lifetime_ps": 39, "percent_of_heat_capacity_that_carries_half_the_heat": 0.14}, "frequency_below_which_heat_is_carried_cm-1": {"50%": 60, "90%": 124}, "percent_of_heat_by_frequency_cm-1": {"0 to 20": 7, "20 to 40": 21, "40 to 60": 22, "60 to 80": 19, "80 to 100": 14, "100 to 120": 7, "120 to 140": 2, "140 to 160": 1, "160 to 180": 1, "180 to 200": 1, "over 200": 5}, "percent_of_heat_by_branch": {"1": 30, "2": 25, "3": 27, "4": 4, "5": 3, "6": 2, "7 to 15": 10}, "modes_that_carry_the_most_heat": [{"branch": 3, "at": "q = (1/17, 0, 0)", "equivalent_wavevectors": 6, "frequency_cm-1": 27, "speed_km_per_s": 4.5, "lifetime_ps": 54, "percent_of_heat": 3.0}, {"branch": 3, "at": "q = (1/17, 0, 1/3)", "equivalent_wavevectors": 6, "frequency_cm-1": 27, "speed_km_per_s": 4.3, "lifetime_ps": 65, "percent_of_heat": 2.6}, {"branch": 3, "at": "q = (0, 1/17, 1/3)", "equivalent_wavevectors": 6, "frequency_cm-1": 29, "speed_km_per_s": 4.3, "lifetime_ps": 38, "percent_of_heat": 1.5}, {"branch": 3, "at": "q = (1/17, 1/17, 1/3)", "equivalent_wavevectors": 12, "frequency_cm-1": 46, "speed_km_per_s": 4.1, "lifetime_ps": 21, "percent_of_heat": 1.2}, {"branch": 2, "at": "q = (0, 1/17, 1/3)", "equivalent_wavevectors": 6, "frequency_cm-1": 16, "speed_km_per_s": 2.5, "lifetime_ps": 81, "percent_of_heat": 1.1}, {"branch": 2, "at": "q = (1/17, 0, 0)", "equivalent_wavevectors": 6, "frequency_cm-1": 16, "speed_km_per_s": 2.7, "lifetime_ps": 54, "percent_of_heat": 1.0}, {"branch": 3, "at": "q = (1/17, 0, 2/3)", "equivalent_wavevectors": 6, "frequency_cm-1": 29, "speed_km_per_s": 3.6, "lifetime_ps": 48, "percent_of_heat": 1.0}, {"branch": 3, "at": "q = (1/17, 1/17, 2/3)", "equivalent_wavevectors": 12, "frequency_cm-1": 47, "speed_km_per_s": 3.9, "lifetime_ps": 20, "percent_of_heat": 0.9}], "heat_capacity_weighted_anharmonic_linewidth_percent_of_frequency": 1.3, "cubic_forces_at_classical_thermal_displacements_percent_of_harmonic": 19, "four_phonon_percent_of_heat_carrying_phonons_scattering": 6, "tunnelling_percent_of_conductivity": 2}, "structure": {"cell": {"a": 3.855, "c": 28.653}, "sites": [["Sc", "6c", 0, 0, 0.3861], ["Ge", "3a", 0, 0, 0], ["Br", "6c", 0, 0, 0.222]], "relaxed_in": "r²SCAN+rVV10", "starting_structure": "a calculated one, made by putting other elements into a structure from the Materials Project or the Crystallography Open Database and relaxing it with the learned potential PET-OMat"}, "ground_state": {"method": "r²SCAN+rVV10", "program": "dft", "energy_above_hull_meV_per_atom": 0, "magnetic_order": "none"}, "notes_on_the_results": {"notes": ["In r²SCAN+rVV10 the crystal has no gap, or one of under 0.1 eV. Heat that electrons carry, which is most of a good metal's, is left out, and so is their scattering of phonons. In our test, InAs, InSb and black phosphorus, whose calculated gaps are under 0.1 eV, came within 13% of their measured conductivities. Cu, TiC and θ-TaN came within 15% of the lattice's part in published calculations that have that scattering, but W was 4 times as high. Al was about 2 to 3.5 times as high as published even without it. TiN, HfN, TaC and NbC, which were checked for their high values, were 4 to 9 times as high as published lattice parts.", "The conductivity would be 7% higher without four-phonon scattering, and 4% lower in the relaxation-time approximation.", "Our own correction for the longest sound waves, which phono3py's mesh samples poorly, gives 6% of the conductivity.", "By the fitted force constants, the lowest optical mode at Γ is 79 cm⁻¹, moving the atoms mostly perpendicular to c, with 93% of its kinetic energy on Br; and the lowest mode of the waves that double the cell, at q = (0, 0, 3/2), is 18 cm⁻¹, moving the atoms mostly perpendicular to c, with 47% of its kinetic energy on Br, 29% on Sc and 24% on Ge. Under 40 cm⁻¹ the fit can be off by tens of cm⁻¹, and can hide a weak instability. A mode can be low because its atoms are heavy, so these shares needn't show which atom is held most loosely.", "A separate calculation of its harmonic spectrum, by frozen waves, found no imaginary mode at its own wavevectors.", "The remaining notes are on the crystal's structure and ground state.", "In r²SCAN+rVV10, a gap as narrow as this crystal's is often half the real one, or less."]}, "run_times": {"this_property": ["Drawing of randomly displaced supercells: 1 s on 4 vCPUs (AMD EPYC).", "r²SCAN+rVV10 single point, 118 runs: from 9 s (25 atoms, 36 k-points) to 66 s (30 atoms, 42 k-points) on 16 vCPUs, summing to 44 min.", "phono3py and FourPhonon, phonon Boltzmann transport with three-phonon scattering and randomly sampled four-phonon processes, after a fit of force constants to given forces (5 atoms, 2,601 three-phonon q-points): 3.5 min on 16 vCPUs (AMD EPYC).", "Together these used 13 vCPU-hours."]}}